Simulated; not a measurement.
{"material": "amorphous SiO₂/largely crystalline HfO₂ with an oxide layer of 75% Ti and 25% Bi", "family": "dipole layers between amorphous silica and largely crystalline hafnia", "design": {"dopant": "Ti", "codopant": "Bi", "share": 25}, "added_cations_1e14_per_cm2": {"Bi": 1.81, "Ti": 5.44}, "method": "Learned potentials made this structure. NEP89 quenched the two films, and PET-MAD relaxed them, and then, with every mass set to 25 u, melted the middle of the stack at 5000 K, held it at 3200 K for 4.5 ps, cooled it to 1400 K in 9 ps and then to 100 K, and relaxed it. r²SCAN at 500 eV (PAW, Γ point, dipole correction) then relaxed it for up to 12 steps, towards 0.12 eV/Å. Atoms tagged 0 stayed where the potentials put them, and those tagged 2 moved as one body. The undoped stacks' and crystalline oxides' values were calculated beforehand in the DFT code, with the same PAW files. A threshold shift is the vacuum step of a blank, which is the same stack with a layer of HfO₂, less this stack's.", "check_against_measurements": "This method missed its check: for six elements, differences between mean shifts were 0.32 V off, where 0.25 was allowed and predicting no change gives 0.44. That supports a large change's direction, and not its size. The other quantities are unchecked. No measured shift was compared for Bi. Measured with Ti alone, in other stacks: about +0.25 V for 1 nm of its oxide (Maeng et al., Applied Physics Letters 96, 082905, 2010).", "limits": "There is no silicon channel, gate metal or fixed charge, and the layer was put at the interface by hand. The potentials have no explicit long-range electrostatics. PET-MAD's energies favour large dipoles more than r²SCAN's do, so it probably exaggerates differences between layers. The slab's free faces can set its gap. The melt's height is fixed by an assumed volume for each oxide, which the added thickness mostly repeats.", "note": "This is one small glass. Its step scatters from glass to glass by 0.6 to 1.2 V, depending on the layer, so only the mean of many is a prediction. A state's shares are as the DFT code divides it among the atoms, and another division would give other shares.", "zero_of_the_shifts": "The blank only adds HfO₂ to HfO₂, which should shift nothing, yet its vacuum step lies 0.26 ± 0.05 V from that of the stack with no layer, for an unknown cause. So the zero of these shifts is unsure by about that much, and those from the blank were mostly more negative than the measured ones.", "threshold_shift_of_all_cells_V": {"mean": -0.28, "standard_error": 0.057, "cells": 126, "mean_from_the_stack_with_no_layer": -0.018}, "r2SCAN": {"vacuum_step_hafnia_less_silica_eV": -2.16, "slab_gap_eV": 2.738, "highest_filled_state_shares": {"O": 0.9, "Si": 0.03, "Hf": 0.0, "Ti": 0.0, "Bi": 0.07}, "lowest_empty_state_shares": {"O": 0.2, "Si": 0.0, "Hf": 0.05, "Ti": 0.75, "Bi": 0.0}, "threshold_shift_V": 0.369, "largest_force_left_eV_per_angstrom": 0.101, "dopants": {"Bi": {"effective_coordination_number": 3.41, "oxygen_bond_angstrom": 2.153, "share_of_its_oxygens_on_Si": 0.5, "share_of_its_oxygens_on_Hf": 0.5}, "Ti": {"effective_coordination_number": 4.51, "oxygen_bond_angstrom": 1.879, "share_of_its_oxygens_on_Si": 0.19, "share_of_its_oxygens_on_Hf": 0.77}}, "Si_O_Si_bridges": 42, "oxygens_on_one_Si": 12, "O_O_bonds": 0}, "structure_from_the_learned_potentials": {"cell_angstrom": [10.5, 10.5, 29.0], "elements": "O O Si O Si O Si O O O O Si O Si O O Si O O O O O O Si O O O O Si O O O Si Si Si O O Si O O Si O Si O O Si Si O O Si O Si Si O Si Si O O O O O O O O O O O Si O O Si Si Hf O O Hf O Hf Hf O O O O O O Hf O Hf O O O O O Hf Hf O Hf Hf O O Hf Hf O O Hf Hf Hf O O Hf O Hf O O O O O O Hf Hf O O O Hf O Hf O O O O O O O O O O O O Hf O O O Hf Hf Ti O O Bi Bi Ti O O Ti O Ti O Ti O O O O O O O O O Ti", "tags": "11100011000100101010111111001111011110100100110001010000101110011011010122222211221222221121222212211121121121211122221212121121112111112112112111111111111111111111111", "positions_angstrom": [[7.401, 2.696, 10.181], [2.145, 3.333, 9.229], [10.48, 5.116, 11.767], [10.055, 2.446, 8.944], [4.059, 4.326, 5.994], [10.076, 6.903, 7.785], [3.587, 5.391, 13.064], [2.88, 4.021, 13.592], [9.13, 8.247, 5.907], [6.52, 6.773, 7.748], [8.006, 0.011, 5.839], [4.502, 8.863, 10.948], [5.602, 4.932, 5.928], [1.937, 6.441, 5.686], [1.461, 7.147, 9.66], [5.473, 0.71, 6.576], [6.511, 5.148, 12.182], [7.048, 4.171, 7.98], [7.251, 6.607, 12.101], [9.766, 10.467, 7.692], [8.94, 0.438, 10.184], [5.446, 8.239, 9.78], [3.811, 10.322, 10.637], [2.568, 0.576, 11.394], [4.926, 2.999, 9.113], [9.326, 5.698, 10.776], [3.003, 5.303, 5.148], [2.064, 6.485, 7.311], [5.884, 9.066, 13.817], [7.432, 4.139, 13.075], [1.348, 1.166, 10.464], [5.189, 5.35, 13.081], [3.913, 1.186, 6.42], [8.491, 7.04, 11.144], [6.402, 3.679, 9.441], [5.333, 0.006, 14.357], [3.25, 5.538, 11.452], [9.46, 9.825, 6.202], [6.159, 4.82, 10.61], [7.665, 1.368, 8.033], [1.809, 9.397, 5.943], [8.047, 7.733, 9.762], [6.841, 5.403, 6.925], [6.835, 9.361, 7.952], [9.37, 8.055, 12.063], [0.873, 2.634, 9.917], [6.793, 7.977, 8.807], [0.389, 10.054, 5.418], [3.007, 0.001, 5.71], [3.388, 2.503, 13.489], [3.948, 2.685, 5.701], [3.475, 3.024, 8.395], [1.074, 7.456, 8.146], [0.328, 6.162, 5.381], [9.141, 1.09, 8.708], [9.542, 6.713, 6.259], [7.508, 9.258, 13.743], [3.537, 4.511, 7.474], [1.03, 6.336, 11.985], [3.195, 1.941, 12.008], [0.466, 3.696, 11.099], [3.166, 1.264, 7.866], [1.465, 8.93, 7.506], [10.067, 10.074, 14.244], [3.172, 8.017, 11.282], [2.218, 7.992, 5.181], [6.875, 1.121, 12.584], [6.077, 1.39, 13.93], [8.254, 5.712, 6.145], [1.983, 10.191, 12.619], [6.946, 0.243, 7.082], [2.247, 6.757, 11.017], [9.791, 8.822, 23.415], [2.787, 2.325, 21.846], [8.036, 4.729, 23.842], [8.04, 0.915, 22.327], [9.786, 2.327, 21.843], [4.538, 0.915, 22.33], [2.751, 2.826, 19.774], [4.418, 2.536, 16.507], [2.788, 7.573, 21.83], [1.039, 9.967, 23.847], [9.56, 3.756, 18.078], [8.042, 9.971, 23.848], [9.79, 5.046, 22.027], [6.29, 8.824, 23.419], [6.288, 10.3, 22.038], [1.041, 6.161, 22.31], [4.679, 6.703, 20.096], [8.023, 8.716, 20.032], [4.536, 9.97, 23.852], [0.994, 6.448, 19.964], [9.794, 7.573, 21.827], [2.79, 3.578, 23.428], [6.289, 3.582, 23.423], [8.037, 2.285, 23.799], [9.686, 2.437, 19.691], [9.788, 3.579, 23.425], [9.791, 10.3, 22.031], [2.876, 4.685, 18.938], [0.857, 4.782, 18.056], [8.775, 4.275, 14.653], [4.54, 2.283, 23.803], [4.51, 1.769, 20.17], [5.949, 8.115, 16.91], [1.039, 0.914, 22.325], [7.862, 4.911, 18.369], [3.13, 6.479, 14.199], [1.039, 7.525, 23.786], [9.697, 7.485, 19.707], [1.04, 4.723, 23.843], [2.913, 6.987, 19.063], [10.008, 9.052, 18.483], [6.795, 1.41, 17.932], [6.289, 5.046, 22.022], [8.042, 7.531, 23.781], [6.284, 2.326, 21.843], [2.791, 5.043, 22.029], [1.133, 10.412, 18.495], [8.04, 6.164, 22.308], [9.546, 6.348, 17.996], [4.541, 4.728, 23.844], [1.626, 6.571, 17.241], [2.789, 8.822, 23.418], [0.95, 1.033, 20.193], [8.053, 10.118, 18.608], [1.035, 2.28, 23.8], [1.666, 3.476, 16.754], [7.994, 3.608, 19.987], [3.206, 9.122, 15.38], [6.291, 7.576, 21.829], [2.575, 1.558, 14.571], [0.843, 3.582, 19.804], [1.201, 0.464, 16.424], [6.994, 1.855, 15.219], [7.551, 9.369, 16.839], [4.543, 7.53, 23.781], [7.968, 1.032, 20.216], [6.379, 2.339, 19.751], [2.789, 10.298, 22.034], [6.029, 3.823, 18.406], [2.261, 8.872, 18.959], [4.54, 6.162, 22.308], [1.655, 10.047, 14.565], [9.103, 8.536, 13.775], [5.866, 9.013, 18.823], [5.643, 7.946, 14.948], [8.559, 1.897, 11.658], [9.127, 0.904, 15.791], [6.17, 2.77, 16.767], [9.654, 0.993, 18.227], [9.642, 2.555, 14.702], [10.277, 6.878, 16.222], [4.022, 7.327, 17.263], [6.385, 7.569, 19.814], [0.972, 8.038, 15.225], [2.592, 2.043, 16.491], [8.881, 7.237, 15.076], [7.457, 4.242, 16.362], [6.718, 6.686, 18.038], [2.601, 1.47, 18.278], [4.963, 2.542, 13.808], [5.329, 8.837, 12.337], [8.014, 6.25, 20.144], [9.963, 4.88, 13.237], [10.322, 5.172, 15.882], [2.801, 7.418, 15.728]]}, "structure_after_r2SCAN": {"cell_angstrom": [10.5, 10.5, 29.0], "elements": "O O Si O Si O Si O O O O Si O Si O O Si O O O O O O Si O O O O Si O O O Si Si Si O O Si O O Si O Si O O Si Si O O Si O Si Si O Si Si O O O O O O O O O O O Si O O Si Si Hf O O Hf O Hf Hf O O O O O O Hf O Hf O O O O O Hf Hf O Hf Hf O O Hf Hf O O Hf Hf Hf O O Hf O Hf O O O O O O Hf Hf O O O Hf O Hf O O O O O O O O O O O O Hf O O O Hf Hf Ti O O Bi Bi Ti O O Ti O Ti O Ti O O O O O O O O O Ti", "tags": "11100011000100101010111111001111011110100100110001010000101110011011010122222211221222221121222212211121121121211122221212121121112111112112112111111111111111111111111", "positions_angstrom": [[7.364, 2.697, 10.186], [2.138, 3.33, 9.203], [10.481, 5.066, 11.733], [10.055, 2.446, 8.944], [4.059, 4.326, 5.994], [10.076, 6.903, 7.785], [3.553, 5.328, 12.975], [2.857, 3.951, 13.49], [9.13, 8.247, 5.907], [6.52, 6.773, 7.748], [8.006, 0.011, 5.839], [4.49, 8.814, 10.885], [5.602, 4.932, 5.928], [1.937, 6.441, 5.686], [1.464, 7.177, 9.662], [5.473, 0.71, 6.576], [6.477, 5.14, 12.119], [7.048, 4.171, 7.98], [7.271, 6.574, 12.061], [9.766, 10.467, 7.692], [8.942, 0.44, 10.18], [5.426, 8.176, 9.734], [3.761, 10.231, 10.5], [2.552, 0.515, 11.266], [4.918, 2.981, 9.092], [9.339, 5.637, 10.715], [3.003, 5.303, 5.148], [2.064, 6.485, 7.311], [5.919, 9.03, 13.716], [7.372, 4.097, 12.994], [1.332, 1.125, 10.371], [5.155, 5.341, 13.023], [3.913, 1.186, 6.42], [8.508, 6.98, 11.086], [6.382, 3.67, 9.415], [5.352, -0.061, 14.326], [3.223, 5.458, 11.361], [9.46, 9.825, 6.202], [6.126, 4.839, 10.553], [7.665, 1.368, 8.033], [1.809, 9.397, 5.943], [8.054, 7.72, 9.743], [6.841, 5.403, 6.925], [6.835, 9.361, 7.952], [9.426, 7.988, 11.97], [0.88, 2.618, 9.888], [6.793, 7.977, 8.807], [0.389, 10.054, 5.418], [3.007, 0.001, 5.71], [3.36, 2.436, 13.364], [3.948, 2.685, 5.701], [3.471, 3.018, 8.373], [1.074, 7.456, 8.146], [0.328, 6.162, 5.381], [9.141, 1.09, 8.708], [9.542, 6.713, 6.259], [7.542, 9.221, 13.646], [3.537, 4.511, 7.474], [1.032, 6.281, 11.962], [3.207, 1.865, 11.885], [0.485, 3.639, 11.109], [3.166, 1.264, 7.866], [1.465, 8.93, 7.506], [10.059, 10.092, 14.038], [3.213, 7.935, 11.332], [2.218, 7.992, 5.181], [6.894, 1.057, 12.549], [6.051, 1.335, 13.86], [8.254, 5.712, 6.145], [1.971, 10.134, 12.492], [6.946, 0.243, 7.082], [2.246, 6.719, 10.992], [9.581, 8.858, 23.251], [2.577, 2.36, 21.682], [7.826, 4.764, 23.678], [7.83, 0.95, 22.163], [9.575, 2.363, 21.68], [4.328, 0.95, 22.166], [2.574, 2.86, 19.62], [4.252, 2.565, 16.349], [2.578, 7.608, 21.666], [0.829, 10.002, 23.683], [9.37, 3.797, 17.949], [7.832, 10.007, 23.684], [9.579, 5.081, 21.863], [6.08, 8.859, 23.255], [6.078, 10.335, 21.874], [0.831, 6.196, 22.146], [4.484, 6.706, 19.951], [7.815, 8.734, 19.847], [4.326, 10.006, 23.689], [0.792, 6.479, 19.82], [9.584, 7.609, 21.663], [2.58, 3.614, 23.264], [6.078, 3.617, 23.259], [7.827, 2.321, 23.635], [9.492, 2.457, 19.525], [9.577, 3.615, 23.262], [9.58, 10.335, 21.868], [2.695, 4.715, 18.789], [0.681, 4.78, 17.896], [8.684, 4.254, 14.57], [4.33, 2.319, 23.639], [4.314, 1.796, 20.015], [5.742, 8.138, 16.753], [0.829, 0.949, 22.162], [7.666, 4.941, 18.227], [3.041, 6.406, 14.098], [0.829, 7.56, 23.622], [9.497, 7.513, 19.548], [0.829, 4.758, 23.68], [2.725, 6.995, 18.911], [9.834, 9.095, 18.356], [6.584, 1.432, 17.79], [6.079, 5.082, 21.858], [7.832, 7.566, 23.617], [6.074, 2.361, 21.679], [2.581, 5.079, 21.866], [0.975, 10.429, 18.336], [7.83, 6.199, 22.144], [9.346, 6.383, 17.846], [4.33, 4.763, 23.68], [1.45, 6.583, 17.125], [2.579, 8.857, 23.254], [0.727, 1.027, 20.03], [7.878, 10.151, 18.445], [0.825, 2.316, 23.636], [1.504, 3.475, 16.607], [7.798, 3.628, 19.834], [3.13, 9.049, 15.248], [6.081, 7.612, 21.665], [2.518, 1.504, 14.437], [0.665, 3.574, 19.64], [1.084, 0.44, 16.271], [6.931, 1.862, 15.147], [7.361, 9.376, 16.71], [4.333, 7.565, 23.617], [7.774, 1.057, 20.053], [6.184, 2.372, 19.586], [2.579, 10.333, 21.87], [5.831, 3.853, 18.248], [2.092, 8.893, 18.779], [4.33, 6.198, 22.145], [1.613, 10.03, 14.42], [9.143, 8.503, 13.654], [5.61, 9.016, 18.672], [5.636, 7.865, 14.788], [8.55, 1.903, 11.632], [9.037, 0.829, 15.611], [6.012, 2.806, 16.614], [9.462, 1.032, 18.026], [9.557, 2.541, 14.634], [10.132, 6.877, 16.106], [3.844, 7.289, 17.117], [6.175, 7.6, 19.65], [0.838, 8.023, 15.074], [2.449, 2.054, 16.353], [8.786, 7.196, 14.935], [7.3, 4.274, 16.232], [6.526, 6.722, 17.873], [2.431, 1.49, 18.14], [4.928, 2.468, 13.702], [5.371, 8.884, 12.231], [7.811, 6.274, 19.988], [9.906, 4.856, 13.186], [10.198, 5.159, 15.807], [2.642, 7.364, 15.591]]}, "run_times": ["melt and quench of 2 cells with the learned potential PET-MAD, 64 runs (167 atoms): 2,158 to 6,281 s each on 4 vCPUs (AMD EPYC, Intel Xeon).", "r²SCAN relaxation, 128 runs (167 atoms): 103 to 1,185 s each on 16 vCPUs (AMD EPYC, Intel Xeon).", "HSE06 single point, 4 runs (167 atoms): 488 to 725 s each on 16 vCPUs (AMD EPYC, Intel Xeon)."]}